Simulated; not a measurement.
{"formula": "Co19Ge12", "space_group": "P1", "property": "relaxed structure and formation energy", "method": {"name": "r²SCAN", "program": "dft", "known_error": "On magnetic metals in our tests, it missed measured formation enthalpies by 0.08 eV per atom and volumes by 2% on average. Its competing phases and elements may have used any of our builds. Put on one zero, their energies agreed within 0.13 meV per atom in nine of ten, but about one magnetic run in fifty ended in another state."}, "notes": ["A learned potential took the relaxation's first steps, and DFT finished it. No distortion of lower symmetry was looked for, except any that an order of spins or orbitals brings, so the crystal may be unstable against one.", "The hull is built from a list of measured and predicted phases of these elements, in the same method. Most of those were relaxed by a learned potential and then loosely by DFT, which in a few left the potential's cell as it was.", "In our tests the cohesive energies of 22 transition metals missed by 0.4 eV per atom on average, and a compound carries its elements' errors in proportion.", "The states at the Fermi level are averaged over about 0.1 eV.", "A label such as Co1 counts that element's sites, in the structure's order.", "The formation energy is relative to ferromagnetic fcc Co (lower in r²SCAN than its usual form) and diamond Ge.", "r²SCAN puts the magnetic metals Cr, Fe and Co too low in energy beside many of their compounds, so one that has been made can seem unstable, most of all where that element is among its competing phases. In our tests, the formation energies of CoSb, Co₂P, Zr₂Co, HfCo₂, FeGe, FeSi and Cr₃Si lay about 0.1 to 0.2 eV per atom above measured ones, but those of Pt's alloys with Cr or Fe (CrPt₃, FePt, FePt₃ and Fe₃Pt) lay about as far below.", "A non-collinear magnetic order, of which none was calculated, may be lower.", "r²SCAN can give a metal moments that are too large, or that the real one lacks, and can choose the wrong order."], "values": {"formation_energy_eV_per_atom": -0.022, "energy_above_hull_meV_per_atom": 59, "cohesive_energy_eV_per_atom": 4.42, "band_gap_eV": 0.0, "states_at_fermi_level_per_eV_per_atom": 0.47, "unenhanced_sommerfeld_coefficient_mJ_per_K2_per_mol_of_atoms": 1.11, "density_g_per_cm3": 8.67, "volume_Å3_per_atom": 12.31, "magnetic_order": "ferrimagnetic", "kind_of_order_is_decided_in_this_method": true, "net_moment_μB_per_formula_unit": 8.78, "dimensions_of_bonding": 3, "is_polar": true, "nearest_neighbours_Å": {"Co–Ge": 2.31, "Co–Co": 2.4}, "neighbours": {"Co1, Co3 and Co11": "5 Ge at 2.33 to 2.58 Å and 6 Co at 2.48 to 2.69 Å", "Co2 and Co8": "6 Ge at 2.42 to 2.60 Å and 6 Co at 2.44 to 2.71 Å", "Co4 and Co15": "5 Co at 2.40 to 2.68 Å and 6 Ge at 2.41 to 2.71 Å", "Co5 and Co12": "4 Ge at 2.41 to 2.49 Å and 6 Co at 2.46 to 2.60 Å", "Co6 and Co19": "5 Co at 2.40 to 2.59 Å and 6 Ge at 2.41 to 2.79 Å", "Co7 and Co13": "5 Ge at 2.31 to 2.46 Å and 6 Co at 2.50 to 2.66 Å", "Co9": "6 Co at 2.46 to 2.50 Å and 6 Ge at 2.52 to 2.67 Å", "Co10": "6 Ge at 2.39 to 2.56 Å and 5 Co at 2.40 to 2.71 Å", "Co14": "6 Ge at 2.45 to 2.83 Å and 6 Co at 2.46 to 2.64 Å [distorted cuboctahedron]", "Co16 and Co17": "5 Ge at 2.33 to 2.61 Å and 6 Co at 2.46 to 2.71 Å", "Co18": "5 Ge at 2.39 to 2.71 Å and 5 Co at 2.41 to 2.58 Å", "Ge1, Ge4 and Ge9": "8 Co at 2.34 to 2.71 Å", "Ge2, Ge6 and Ge7": "9 Co at 2.35 to 2.69 Å", "Ge3": "8 Co at 2.33 to 2.66 Å and 1 Ge at 2.84 Å", "Ge5": "8 Co (7 at 2.31 to 2.53 and 1 at 2.83 Å) and 1 Ge at 2.84 Å", "Ge8": "8 Co at 2.33 to 2.78 Å", "Ge10": "9 Co at 2.35 to 2.59 Å", "Ge11 and Ge12": "9 Co at 2.35 to 2.79 Å"}, "lowest_mixture_of_other_formulas": [{"formula": "CoGe", "space_group": "Pnma", "share_of_atoms": 0.774, "formation_energy_eV_per_atom": -0.104, "structure_is_by_analogy": true}, {"formula": "Co", "share_of_atoms": 0.226}], "energy_above_that_mixture_meV_per_atom": 59}, "structure": {"cell": {"a": 6.701, "b": 6.709, "c": 9.769, "alpha": 88.56, "beta": 89.7, "gamma": 60.33}, "sites": [["Co", "1a", 0, 0, 0], ["Co", "1a", 0.0004, 0.6486, 0.6407], ["Co", "1a", 0.0016, 0.3113, 0.7872], ["Co", "1a", 0.015, 0.6535, 0.1434], ["Co", "1a", 0.0563, 0.6286, 0.8914], ["Co", "1a", 0.3238, 0.9984, 0.3888], ["Co", "1a", 0.3426, 0.3337, 0.5011], ["Co", "1a", 0.3429, 0.9905, 0.6387], ["Co", "1a", 0.347, 0.9798, 0.8905], ["Co", "1a", 0.3492, 0.9806, 0.1435], ["Co", "1a", 0.3551, 0.635, 0.2842], ["Co", "1a", 0.6339, 0.3436, 0.8908], ["Co", "1a", 0.662, 0.6521, 0.4973], ["Co", "1a", 0.6829, 0.3066, 0.6411], ["Co", "1a", 0.6828, 0.3221, 0.1415], ["Co", "1a", 0.6911, 0.9689, 0.7897], ["Co", "1a", 0.696, 0.6584, 0.9943], ["Co", "1a", 0.7118, 0.2861, 0.3875], ["Co", "1a", 0.9949, 0.6634, 0.3883], ["Ge", "1a", 0.0069, 0.9921, 0.2557], ["Ge", "1a", 0.0101, 0.3007, 0.523], ["Ge", "1a", 0.0462, 0.947, 0.755], ["Ge", "1a", 0.0503, 0.3183, 0.0298], ["Ge", "1a", 0.2957, 0.6965, 0.525], ["Ge", "1a", 0.3428, 0.3296, 0.7524], ["Ge", "1a", 0.3457, 0.6419, 0.0305], ["Ge", "1a", 0.3501, 0.2938, 0.2586], ["Ge", "1a", 0.6425, 0.0248, 0.0314], ["Ge", "1a", 0.6475, 0.6487, 0.7494], ["Ge", "1a", 0.6913, 0.9846, 0.5224], ["Ge", "1a", 0.6955, 0.649, 0.2537]], "relaxed_in": "r²SCAN", "before_relaxation": {"source": "a guess, made by putting other elements into another crystal's structure, and relaxing or resizing it with learned potentials", "space_group": "C2", "cell": {"a": 11.49, "b": 6.614, "c": 9.894, "beta": 90.19}, "sites": [["Co", "2a", 0, 0, 0], ["Co", "4c", 0.0006, 0.6546, 0.6257], ["Co", "4c", 0.0017, 0.3204, 0.7613], ["Co", "4c", 0.0055, 0.6611, 0.8776], ["Co", "4c", 0.1617, 0.1482, 0.6256], ["Co", "4c", 0.162, 0.1573, 0.3746], ["Co", "4c", 0.1681, 0.8236, 0.2508], ["Co", "4c", 0.17, 0.4898, 0.5033], ["Co", "4c", 0.1721, 0.1442, 0.877], ["Co", "4c", 0.1739, 0.1638, 0.1223], ["Ge", "2a", 0, 0.351, 0], ["Ge", "2b", 0, 0.2962, 0.5], ["Ge", "4c", 0.0153, 0.971, 0.749], ["Ge", "4c", 0.1488, 0.8377, 0.5003], ["Ge", "4c", 0.1668, 0.5236, 0.7488], ["Ge", "4c", 0.1742, 0.8146, 0.0048], ["Ge", "4c", 0.1799, 0.4736, 0.2545]]}}, "notes_on_the_results": {"notes": ["The crystal's relaxation began in space group C2 with 31 atoms in the primitive cell, and didn't keep that symmetry.", "Another structure of this formula, one built by analogy with a form of Ni₁₉Ge₁₂, in space group C2, lies 6 meV per atom above the crystal."]}, "run_times": {"relaxation_and_ground_state": ["The learned potential PET-OMat, first guess at the structure, which DFT may not use (31 atoms): 13 s on 4 vCPUs (AMD EPYC).", "r²SCAN single point, 87 runs: from 30 s (31 atoms, 24 k-points, spin-polarised) to 14 min (62 atoms, 120 k-points, spin-polarised) on 16 vCPUs, summing to 4.8 h.", "r²SCAN relaxation, with its SCF unconverged (31 atoms, 96 k-points, spin-polarised): 10 min on 16 vCPUs (AMD EPYC).", "r²SCAN relaxation (31 atoms, 96 k-points, spin-polarised, 25 steps): 3.4 h on 32 vCPUs (AMD EPYC).", "r²SCAN relaxation, 5 runs (spin-polarised): from 3.1 min (31 atoms, 96 k-points, 7 steps) to 22 min (62 atoms, 48 k-points, 15 steps) on 16 vCPUs (AMD EPYC), summing to 50 min.", "r²SCAN single point, 2 runs (31 atoms, spin-polarised, light settings): 8.1 min (120 k-points) and 9.8 min (128 k-points) on 32 vCPUs.", "r²SCAN single point, with its SCF unconverged (31 atoms, 128 k-points, spin-polarised, light settings): 19 min on 16 vCPUs (AMD EPYC).", "r²SCAN single point with band energies, 2 runs (31 atoms, 288 k-points, bands at 152 k-points, spin-polarised): 6.2 to 6.5 min each on 16 vCPUs (AMD EPYC).", "Together these used 220 vCPU-hours."]}}